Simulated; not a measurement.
{"fragment": "CH3CH2CH3", "formula": "C3H8", "face": "NiSi(010)", "about": "Part of a network of reactions for the thermal atomic layer deposition of NiSi on itself. The slab was cut from the crystal at rev-vdW-DF2's lattice (a = 5.156, b = 3.364, c = 5.600 Å), and is 6.7 Å thick, with its lowest 40% of atoms held and Ni and Si outermost. In rev-vdW-DF2 its surface energy is 16% above that of the lowest face that was tried, (111), at chemical potentials midway between those of the film's equilibria with its two neighbouring solids. In rev-vdW-DF2's tests of this slab with Cl, CO and an adatom, a finer k-mesh than the energies' moved an energy of adsorption by up to 0.01 eV (0.9%), a wider cell (where the site was the same) by 0.05 eV (3.9%), and more held layers by 0.03 eV (2.3%), where the percentages are of those energies' mean size. Large adsorbates in the wide cell also shift the top atoms sideways, by up to 0.5 Å, which those tests don't cover. ", "method": "Plane-wave PAW DFT. rev-vdW-DF2 made the structures and vibrations, from starts that learned potentials proposed, and r²SCAN+rVV10, optB88-vdW and RPBE are single points on those structures. optB88-vdW is close kin to rev-vdW-DF2, so their agreement shows little, and RPBE has no dispersion, so it binds large fragments too weakly. A star marks what is adsorbed. Each fragment is alone in its cell on a clean face, where a film that grows is crowded and rough. Energies are electronic, with no zero-point energy unless they say so. The slab is Ni40Si40, with its lowest 32 atoms held, in a cell of 1.16 nm² by 25 Å, with a dipole correction. Its k-mesh is 2×2 shifted for structures and 3×3 shifted for energies, which are extrapolated from a Gaussian smearing of 0.2 eV. Each energy had a search for lower electronic states. rev-vdW-DF2's also tested for a magnet, and the other methods have spin only where it found one. Free molecules and solids were relaxed in rev-vdW-DF2 too, in cells and meshes of their own, and each method has one cutoff for them and the slab. Atoms count as bonded within 1.22 times the sum of their covalent radii plus 0.1 Å, and hollows of different stacking aren't told apart. Wavenumbers are with the slab held still, so by the reduced mass the stretch of a bond to one of its atoms is too low, by up to about half where that atom is much the lighter.", "search": "The learned potential PET-MAD relaxed 112 starts, which were made by docking it at random sites. It then tried 64 changes to the lowest. Another learned potential relaxed 144 more starts. DFT relaxed 5 of the proposed structures.", "known_errors": ["Against 9 binding energies of H, O and small molecules on Ru, Rh and Ir, derived from measurements, the mean absolute error was 0.33 eV (29% of the mean size) in rev-vdW-DF2, 0.49 (43%) in r²SCAN+rVV10, 0.33 (29%) in optB88-vdW and 0.29 (25%) in RPBE. In rev-vdW-DF2, all of them were too strong. RPBE's error is mostly that of NH₃ and two alkanes, which it binds too weakly or not at all. In rev-vdW-DF2, 7 differences between them of over 0.2 eV (0.61 on average) were 25% off, and 100% had the right sign. So rev-vdW-DF2 missed our pass mark (0.2 eV and 25%, with differences under 50% off and 85% right in sign). Trends between faces are barely tested. No measured case had a halogen, a precursor or a large ligand, or was on Mo or a compound.", "A random 75 early fragments were searched again, about three times as hard and from another seed. In rev-vdW-DF2 that found a state over 0.1 eV lower (3% of a mean formation energy) in 6 of them, by at most 0.8 eV. The larger ones among them had had about 50 to 65 starts on PET-MAD, where later ones have 112."], "adsorption_energy_eV": {"reaction": "CH3CH2CH3(g) → CH3CH2CH3*", "rev-vdW-DF2": -0.32, "r²SCAN+rVV10": -0.36, "optB88-vdW": -0.39, "RPBE": 0.2, "range": "0.59 eV, 186% of their mean size (0.07 eV without RPBE)", "signs": "differ, but only by RPBE's"}, "formation_energy_eV": {"reaction": "3 CH4(g) → CH3CH2CH3* + 2 H2(g)", "rev-vdW-DF2": 1.02, "r²SCAN+rVV10": 1.15, "optB88-vdW": 0.95, "RPBE": 1.8, "range": "0.85 eV, 69% of their mean size (0.20 eV without RPBE)", "signs": "agree"}, "desorption": {"about": "Whole, by detailed balance with an ideal gas, assuming that every collision sticks with no barrier, on 15 sites a nm². It may react sooner. The adsorbate's atoms vibrate harmonically on a rigid slab, with imaginary modes and those under 50 cm⁻¹ raised to that, which understates the entropy of what is loosely bound.", "°C": [200, 300, 400], "rev-vdW-DF2_zero_point_change_on_adsorbing_eV": -0.0, "free_energy_of_adsorption_at_10_Pa_eV": {"rev-vdW-DF2": [0.75, 0.97, 1.18], "r²SCAN+rVV10": [0.71, 0.93, 1.14], "optB88-vdW": [0.68, 0.89, 1.1]}, "log10_rate_constant_per_s": {"rev-vdW-DF2": [12.1, 12.5, 12.8], "r²SCAN+rVV10": [11.7, 12.2, 12.5], "optB88-vdW": [11.3, 11.9, 12.3], "range": [0.8, 0.6, 0.5]}, "unbound_at_this_structure_or_too_weakly_bound_for_a_rate_in": ["RPBE"]}, "in_rev-vdW-DF2": {"bonded": "no bond to the slab", "bonds_to_the_slab_Å": "none, and the nearest contact is 2.21 Å", "own_bonds_Å": {"C1–C5": 1.52, "C5–C8": 1.52}, "bader_charge_e": -0.03, "bader_charges_e": {"C1": 0.02, "C5": 0.06, "C8": 0.02}, "work_function_eV": {"clean": 5.01, "with_it": 4.8}, "largest_move_of_a_slab_atom_Å": 0.04, "wavenumbers_cm-1": "24 32 55 65 85 107 228 279 363 713 862 874 901 1045 1139 1160 1243 1311 1348 1366 1393 1427 1436 1446 1448 2722 2917 2921 2944 2977 2984 2993 2996", "structure_Å": "C1 0.00 0.00 3.46; H2 -0.13 0.24 4.53; H3 -0.77 -0.74 3.18; H4 -0.20 0.92 2.89; C5 1.41 -0.52 3.18; H6 1.58 -1.46 3.73; H7 1.49 -0.79 2.10; C8 2.50 0.49 3.52; H9 3.50 0.10 3.30; H10 2.47 0.77 4.58; H11 2.36 1.42 2.93"}, "run_times": ["a search for a fragment's poses with the learned potential PET-MAD (91 atoms): 648 s on 16 vCPUs (AMD EPYC).", "relaxations with a learned potential, and not DFT (91 atoms): 31 s on one shared H100.", "rev-vdW-DF2 relaxation of a slab, 6 runs (80 to 91 atoms): 40 to 675 s each on 16 vCPUs (AMD EPYC, Intel Xeon).", "rev-vdW-DF2 single point on a slab, with a search for lower electronic states, 3 runs (80 to 91 atoms): 38 to 545 s each on 16 vCPUs (AMD EPYC, Intel Xeon).", "r²SCAN+rVV10 single point on a slab, with a search for lower electronic states, 2 runs (80 to 91 atoms): 477 to 541 s each on 16 vCPUs (Intel Xeon).", "optB88-vdW single point on a slab, with a search for lower electronic states, 2 runs (80 to 91 atoms): 35 to 50 s each on 16 vCPUs (AMD EPYC).", "RPBE single point on a slab, with a search for lower electronic states, 2 runs (80 to 91 atoms): 28 to 155 s each on 16 vCPUs (AMD EPYC, Intel Xeon).", "rev-vdW-DF2 force constants of an adsorbate by finite differences in the DFT code, 2 runs (91 atoms): 447 to 782 s each on 16 vCPUs (AMD EPYC, Intel Xeon)."]}